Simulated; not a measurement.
{"formula": "In3GaP4", "space_group": "P-43m", "property": "surface energy and band edges", "of": {"face": "(1 0 0)", "terminations": ["InGa, with 2 P at 1.38 Å beneath it as cut", "2 P, with 2 In at 1.51 Å beneath it as cut"]}, "method": {"name": "r²SCAN on a slab", "program": "dft"}, "notes": ["The cut breaks 6.0 Ga–P (2.40 Å) and 6.0 In–P (2.55 Å) bonds per nm², for the two new faces together.", "The slab's two sides differ, so its energy and stress are their means, and any pair of numbers is in the order of the terminations.", "The slab is bare and stoichiometric. A learned potential (PET-OMat) chose its cut.", "The remaining notes are on the crystal's structure and ground state.", "The gap in r²SCAN is typically 20 to 30% too narrow, by our tests."], "caution": "Some of these results are doubtful; see the notes after them.", "values": {"mean_surface_energy_J_per_m2": null, "ionisation_energy_eV": null, "electron_affinity_eV": null}, "structure": {"cell": {"a": 5.792}, "sites": [["In", "3c", 0, 0.5, 0.5], ["Ga", "1a", 0, 0, 0], ["P", "4e", 0.2388, 0.2388, 0.2388]], "relaxed_in": "r²SCAN", "starting_structure": "a calculated one from the Alexandria database", "slab": {"atoms": 64, "thickness_A": 23.2, "surface_cell": {"a": 8.19, "b": 8.19, "gamma": 90.0}}}, "ground_state": {"method": "r²SCAN", "program": "dft", "energy_above_hull_meV_per_atom": 19, "magnetic_order": "none"}, "notes_on_the_results": {"notes": ["As cut, the slab has an electric field inside, from a polar cut or from charge that passes between its sides, and it wasn't relaxed. Another termination of this face needn't have one. Such a field tilts a slab's levels, and makes its energy depend on its thickness. So its figures are unreliable, and none is given as a value."], "on_the_method": {"known_error": "None applies, since it gives no value."}}, "run_times": {"this_property": ["The learned potential PET-OMat, first guess at the structure, which DFT may not use (8 atoms): 8 s on 4 vCPUs (Intel Xeon).", "The learned potential PET-OMat, screening and relaxations of candidate slabs, 3 runs (at most 128 atoms): from 53 s (1 face) to 4.1 min (9 faces) on 16 vCPUs (Intel Xeon), summing to 6.0 min.", "r²SCAN single point, 18 runs: from 15 s (40 atoms, 12 k-points, cell with vacuum) to 5.8 min (96 atoms, 25 k-points, cell with vacuum) on 16 vCPUs (AMD EPYC), summing to 22 min.", "r²SCAN single point, 13 runs: from 5 s (8 atoms, 80 k-points) to 61 s (32 atoms, 8 k-points, cell with vacuum) on 4 vCPUs, summing to 4.5 min.", "r²SCAN relaxation in a fixed cell, 2 runs (24 atoms, cell with vacuum): 22 s (9 k-points, 4 steps) and 49 s (6 k-points, 5 steps) on 4 vCPUs (Intel Xeon).", "r²SCAN relaxation in a fixed cell, 8 runs (cell with vacuum): from 9 s (32 atoms, 9 k-points, 2 steps) to 6.0 min (96 atoms, 12 k-points, 6 steps) on 16 vCPUs (AMD EPYC), summing to 15 min.", "r²SCAN relaxation in a fixed cell (32 atoms, 6 k-points, cell with vacuum, 8 steps): 4 s on one H100 GPU.", "r²SCAN single point with band energies, 5 runs (cell with vacuum): from 27 s (32 atoms, 16 k-points, bands at 20 k-points) to 7.3 min (96 atoms, 25 k-points, bands at 14 k-points) on 16 vCPUs (AMD EPYC), summing to 12 min.", "r²SCAN single point with band energies, 2 runs (8 atoms, bands at 1 k-point): 4 s (5×5×5 k-mesh) and 4 s (32 k-points) on 4 vCPUs (AMD EPYC).", "HSE06 single point with band energies (8 atoms, 5×5×5 k-mesh, bands at 2 k-points): 61 s on 16 vCPUs (Intel Xeon).", "HSE06 single point, 3 runs (cell with vacuum): from 2.9 min (24 atoms, 9 k-points) to 3.2 min (24 atoms, 6 k-points) on 16 vCPUs (AMD EPYC), summing to 8.9 min.", "HSE06 single point, 2 runs (64 atoms, cell with vacuum): 27 min (4 k-points) and 28 min (2 k-points) on 32 vCPUs (AMD EPYC).", "Together these used 47 vCPU-hours and 4 s of an H100.", "These runs were for 6 cuts of its faces together."]}}